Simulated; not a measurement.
{"formula": "SrMn3(PO4)3", "space_group": "Imma", "property": "altermagnetism and spin splitting", "method": {"name": "r²SCAN+U (U = 1.7 eV on Mn)", "program": "dft", "known_error": "Its classing of a given order agreed with a second analysis for all 137 antiferromagnets in our tests, so it is as sure as the calculated order and structure."}, "notes": ["The remaining notes are on the crystal's structure and ground state.", "In our tests on oxides of divalent Mn or Ni, the gap in r²SCAN with a U was mostly too narrow, by up to 1.8 eV.", "r²SCAN+U can choose the wrong magnetic order, or give one to a crystal that really has none."], "structure": {"cell": {"a": 10.303, "b": 13.914, "c": 6.633}, "sites": [["Sr", "4e", 0, 0.25, 0.3948], ["Mn", "4a", 0, 0, 0], ["Mn", "8g", 0.25, 0.6323, 0.25], ["P", "4e", 0, 0.25, 0.9087], ["P", "8g", 0.25, 0.0734, 0.25], ["O", "8h", 0, 0.1604, 0.0411], ["O", "8i", 0.1173, 0.25, 0.7614], ["O", "16j", 0.1387, -0.0006, 0.1983], ["O", "16j", 0.2053, 0.1338, 0.4279]], "relaxed_in": "r²SCAN+U (U = 1.7 eV on Mn)", "starting_structure": "a measured one from the Crystallography Open Database"}, "values": {"is_altermagnet": false, "largest_spin_moment_within_a_sphere_μB": 4.23, "best_other_order_less_best_altermagnet_meV_per_magnetic_atom": -6.9}, "ground_state": {"method": "r²SCAN+U", "program": "dft", "energy_above_hull_meV_per_atom": 0, "magnetic_order": "antiferromagnetic"}, "notes_on_the_results": {"notes": ["In the calculated order, spins are opposed in all of the Mn2–Mn2 pairs at 3.28 Å and in none of the Mn1–Mn2 pairs at 3.57 Å. An element's sites are numbered as they come in the structure. The real crystal's pattern can be another.", "It isn't an altermagnet, since a translation takes one spin's atoms to the other's, which makes the two spins' bands the same at every k-point. Of the orders that were searched, the best altermagnet lies 6.9 meV per Mn higher. That compares the best order of each sort on the structure and k-points of the search's rougher runs, and so leaves out what each gains by relaxing."]}}